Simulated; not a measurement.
{"formula": "Fe3PdP8", "space_group": "P2/m", "property": "orbital make-up of the electronic states", "method": {"name": "r²SCAN, with Löwdin's projections of the states", "program": "our DFT code", "known_error": "In our tests on 61 crystals, our DFT code and VASP agreed within 0.05 eV on a centre and 1 point on a share nine times in ten, but another choice of orbitals often changes a share by 10 to 60% of itself, and typically moves a centre by 0.1 eV, or by 0.3 for an early metal's d and 0.7 for a metal's p."}, "notes": ["Our DFT code projects the states on free atoms' orbitals, made orthogonal by Löwdin's method, and our own script averages over energy, so counts and shares are approximate.", "A shell's centre is the mean energy of the middle 80% of its filled states, over all its element's atoms, and its marks are the means around their 10% and 90% points. Its count includes its share of the bonds, so a formally empty shell has one too.", "Energies are from the Fermi level, and states are counted down to −12 eV, or −17 for P 3p. A shell may have gaps between its marks, so its centre is a mean and needn't be a level. Weight in a distant band can pull a mark far out, and the centre too.", "Densities of states are of both spins, and are converged to about 5%, except beside narrow peaks and in dips. Those at the Fermi level are averaged over about 0.1 eV, so beside a steep edge they take in its tail.", "The rest of the states lies in shells that aren't named, such as most elements' outer s, or in no orbital, as between the atoms. Most metals' empty p shells aren't projected on, so their neighbours' counts and shares take in part of that weight.", "The remaining notes are on the crystal's structure and ground state.", "r²SCAN puts the magnetic metals Cr, Fe and Co too low in energy beside many of their compounds, so one that has been made can seem unstable, most of all where that element is among its competing phases.", "r²SCAN can give a metal moments that are too large, or that the real one lacks, and can choose the wrong order."], "caution": "The crystal's structure or ground state is in some doubt; see the notes after the results.", "structure": {"cell": {"a": 4.957, "b": 2.85, "c": 11.401, "beta": 90.21}, "sites": [["Fe", "1a", 0, 0, 0], ["Fe", "2n", 0.4946, 0.5, 0.7533], ["Pd", "1c", 0, 0, 0.5], ["P", "2m", 0.1733, 0, 0.6981], ["P", "2m", 0.1808, 0, 0.1814], ["P", "2n", 0.3254, 0.5, 0.9363], ["P", "2n", 0.3519, 0.5, 0.4279]], "relaxed_in": "r²SCAN", "starting_structure": "a guess, made by putting other elements into a structure that a learned potential had relaxed, and scaling its cell"}, "values": {"filled_shells": {"Fe 3d": {"electrons_per_atom": 7.0, "centre_eV": -2.22, "lower_mark_eV": -4.8, "upper_mark_eV": -0.9}, "Pd 4d": {"electrons_per_atom": 8.9, "centre_eV": -4.85, "lower_mark_eV": -7.1, "upper_mark_eV": -2.7}, "P 3p": {"electrons_per_atom": 3.4, "centre_eV": -4.41, "lower_mark_eV": -9.1, "upper_mark_eV": -1.6}}, "states_at_the_fermi_level_per_eV_per_atom": 0.12, "mean_states_per_eV_per_atom_in_ranges_from_the_fermi_level": {"−1.5 to 0 eV": 0.56, "−0.3 to 0 eV": 0.14, "0 to 0.3 eV": 0.17, "0 to 1.5 eV": 0.31}, "shares_at_the_fermi_level_percent": {"P 3p": 45, "Fe 3d": 43, "Pd 4d": 5, "the rest": 7}, "states_at_the_fermi_level_per_eV_per_atom_of_its_element": {"Fe 3d": 0.2, "Pd 4d": 0.075, "P 3p": 0.079}}, "ground_state": {"method": "r²SCAN", "program": "our DFT code", "energy_above_hull_meV_per_atom": 60, "magnetic_order": "ferromagnetic", "kind_of_order_is_decided_in_this_method": false}, "notes_on_the_results": {"notes": ["Within 1.5 eV of the Fermi level the density of states, per eV and atom and averaged over about 0.1 eV, is highest (1.04) at the lower end of that range. Within 1.5 eV of the Fermi level it is lowest (0.12) at +0.05 eV.", "The remaining notes are on the crystal's structure and ground state.", "The magnetic order is undecided, since the lowest states are too close to rank with confidence."]}, "run_times": {"this_property": ["Our DFT code, r²SCAN single point with density of states (12 atoms, 252 k-points, 1,794-point k-mesh for the density of states, spin-polarised): 71 s on 16 vCPUs (AMD EPYC)."]}}